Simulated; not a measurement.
{"formula": "Rb4CdSb2", "space_group": "R-3m", "property": "Bader charges", "method": {"name": "r²SCAN+rVV10, with Bader's analysis of the density", "program": "our DFT code", "known_error": "In our tests on over 100 crystals, our DFT code's and VASP's mean charges of an element differed by 0.01 e in the median, and by about 0.3 e at most, in perchlorates, where our DFT code's match a calculation with all the electrons."}, "notes": ["A Bader charge is not an oxidation state: in a salt it's usually smaller, and in an alloy it also counts how the atoms share the space.", "Our own script averages the atoms' charges, and gives any maximum of the density on a bond between two like atoms of a non-metal or metalloid to those atoms.", "The values leave out spin–orbit coupling.", "The remaining notes are on the crystal's structure and ground state.", "Without spin–orbit coupling, a narrow gap in r²SCAN+rVV10 of a compound of Sb, Te, Hg or Tl can be too wide as well as too narrow."], "structure": {"cell": {"a": 6.248, "c": 30.25}, "sites": [["Rb", "6c", 0, 0, 0.2081], ["Rb", "6c", 0, 0, 0.3834], ["Cd", "3a", 0, 0, 0], ["Sb", "6c", 0, 0, 0.0877]], "relaxed_in": "r²SCAN+rVV10", "starting_structure": "a calculated one, made by putting other elements into a structure from the Materials Project or the Crystallography Open Database and relaxing it with the learned potential PET-OMat"}, "values": {"mean_charges_e": {"Rb": 0.73, "Cd": -0.18, "Sb": -1.38}, "mean_basin_volumes_Å3": {"Rb": 35.6, "Cd": 43.2, "Sb": 68.7}}, "ground_state": {"method": "r²SCAN+rVV10", "program": "our DFT code", "energy_above_hull_meV_per_atom": 0, "magnetic_order": "none"}, "notes_on_the_results": {"notes": ["The basins leave out 5% of the cell, where the density is under 0.001 electrons per bohr³."]}, "run_times": {"this_property": ["Our DFT code, r²SCAN+rVV10 single point with Bader charges (7 atoms, 108 k-points): 25 s on 4 vCPUs (AMD EPYC)."]}}